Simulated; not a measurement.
{"formula": "Rb3AgSn2Cl9", "space_group": "P-3m1", "property": "relaxed structure and formation energy", "method": {"name": "r²SCAN+rVV10", "program": "dft"}, "notes": ["A learned potential took the relaxation's first steps, and DFT finished it. No distortion of lower symmetry was looked for, except any that an order of spins or orbitals brings, so the crystal may be unstable against one.", "The values with spin–orbit coupling rest on a further run, with no atom moved. All the others leave it out.", "The hull is built from a list of measured and predicted phases of these elements, in the same method. Most of those were relaxed by a learned potential and then loosely by DFT, which in a few left the potential's cell as it was.", "In our tests the cohesive energies of 22 transition metals missed by 0.4 eV per atom on average, and a compound carries its elements' errors in proportion.", "The states at the Fermi level are averaged over about 0.1 eV.", "A label such as Rb1 counts that element's sites, in the structure's order.", "The formation energy is relative to bcc Rb, fcc Ag, grey Sn and Cl₂ molecules.", "Our list of phases has no other structure of this formula, so none was compared."], "caution": "Some of these results are doubtful; see the notes after them.", "structure": {"cell": {"a": 7.494, "c": 9.214}, "sites": [["Rb", "1a", 0, 0, 0], ["Rb", "2d", "1/3", "2/3", 0.3466], ["Ag", "1b", 0, 0, 0.5], ["Sn", "2d", "1/3", "2/3", 0.8231], ["Cl", "3e", 0.5, 0, 0], ["Cl", "6i", 0.1671, 0.8329, 0.6624]], "relaxed_in": "r²SCAN+rVV10", "before_relaxation": {"source": "a calculated one from the Alexandria database", "space_group": "P-3m1", "cell": {"a": 7.645, "c": 9.403}, "sites": [["Rb", "1a", 0, 0, 0], ["Rb", "2d", "1/3", "2/3", 0.3482], ["Ag", "1b", 0, 0, 0.5], ["Sn", "2d", "1/3", "2/3", 0.8235], ["Cl", "3e", 0.5, 0, 0], ["Cl", "6i", 0.1674, 0.8326, 0.6634]]}}, "values": {"formation_energy_eV_per_atom": -1.582, "energy_above_hull_meV_per_atom": 82, "cohesive_energy_eV_per_atom": 3.21, "band_gap_eV": 0.0, "states_at_fermi_level_per_eV_per_atom": 0.23, "unenhanced_sommerfeld_coefficient_mJ_per_K2_per_mol_of_atoms": 0.55, "density_g_per_cm3": 3.41, "volume_Å3_per_atom": 29.87, "magnetic_order": "none", "formation_energy_with_spin_orbit_eV_per_atom": -1.577, "band_gap_with_spin_orbit_eV": 0.0, "states_at_fermi_level_with_spin_orbit_per_eV_per_atom": 0.23, "dimensions_of_bonding": 3, "is_polar": false, "nearest_neighbours_Å": {"Sn–Cl": 2.62, "Ag–Cl": 2.63, "Rb–Cl": 3.62}, "neighbours": {"Rb1": "12 Cl (6 at 3.75 and 6 at 3.79 Å) [RbCl₁₂ cuboctahedron]", "Rb2": "12 Cl (3 at 3.62, 6 at 3.75 and 3 at 3.86 Å) [RbCl₁₂ cuboctahedron]", "Ag": "6 Cl at 2.63 Å [AgCl₆ octahedron]", "Sn": "6 Cl (3 at 2.62 and 3 at 2.71 Å) [SnCl₆ octahedron]", "Cl1": "2 Sn at 2.71 Å (180° apart) and 4 Rb (2 at 3.75 and 2 at 3.86 Å)", "Cl2": "1 Sn at 2.62 Å, 1 Ag at 2.63 Å (Sn–Cl–Ag 180°) and 4 Rb (1 at 3.62, 2 at 3.75 and 1 at 3.79 Å)"}, "lowest_mixture_of_other_formulas": [{"formula": "Rb2SnCl6", "space_group": "Fm-3m", "share_of_atoms": 0.6, "formation_energy_eV_per_atom": -1.834, "structure_is_from": "the Materials Project"}, {"formula": "RbSnCl3", "space_group": "P2_1/c", "share_of_atoms": 0.333, "formation_energy_eV_per_atom": -1.691, "structure_is_by_analogy": true}, {"formula": "Ag", "share_of_atoms": 0.067}], "energy_above_that_mixture_meV_per_atom": 82}, "notes_on_the_results": {"notes": ["Through its 6 Cl, Ag shares corners with 6 Sn. Through its 6 Cl, Sn shares corners with 3 Ag and 3 Sn (Sn–Cl–Sn 180°). That count leaves out Rb.", "No lower state came from starting with parallel spins.", "Its Fermi level lies about 0.5 eV below a gap of about 1.8 eV, with 1 hole between them for every 15 atoms.", "In our runs, under 1% of the halogen-rich crystals that began from a measured structure were metals without moments. So the real crystal may distort, split its valences or take moments, and have a gap, though HSE06 seldom opened one in such a metal's own structure."], "on_the_method": {"known_error": "On compounds with a large volume per atom in our tests, it missed measured formation enthalpies by 0.06 eV per atom and volumes by 1.7% on average. Its competing phases and elements may have used any of our builds. Put on one zero, their energies agreed within 0.13 meV per atom in nine of ten, but about one magnetic run in fifty ended in another state."}}, "run_times": {"relaxation_and_ground_state": ["The learned potential PET-MAD, first guess at the structure, which DFT may not use (15 atoms): 15 s on 4 vCPUs (Intel Xeon).", "r²SCAN+rVV10 single point, 2 runs (15 atoms): 12 s (4×4×4 k-mesh, light settings) and 26 s (18 k-points, spin-polarised) on 4 vCPUs (Intel Xeon).", "r²SCAN+rVV10 single point, 2 runs (15 atoms, 4×4×4 k-mesh, spin-polarised, light settings): 6 to 8 s each on 16 vCPUs (Intel Xeon).", "r²SCAN+rVV10 relaxation, 2 runs (15 atoms): 19 s (288 k-points, 5 steps) and 31 s (100 k-points, 7 steps) on 16 vCPUs (Intel Xeon).", "r²SCAN+rVV10 single point with band energies (15 atoms, 135 k-points, bands at 84 k-points): 16 s on 16 vCPUs (Intel Xeon).", "r²SCAN+rVV10 single point with density of states (15 atoms, 4×4×4 k-mesh, 8×8×8 k-mesh for the density of states): 12 s on 16 vCPUs (Intel Xeon).", "r²SCAN+rVV10+SOC single point with density of states (15 atoms, 4×4×4 k-mesh, 8×8×8 k-mesh for the density of states): 39 s on 16 vCPUs (Intel Xeon).", "Together these used 38 vCPU-minutes."]}}